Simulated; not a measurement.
{"formula": "TlYCu2F8", "space_group": "I422", "property": "magnetic ground state among collinear orders", "method": {"name": "r²SCAN+U (U = 3 eV on Cu)", "program": "dft", "known_error": "It can choose the wrong order, or give one to a crystal that really has none, and on three antiferromagnets of divalent Cu in our tests, r²SCAN with a U made the strongest coupling 1.3 to 1.9 times the measured one. Its competing phases and elements may have used any of our builds. Put on one zero, their energies agreed within 0.13 meV per atom in nine of ten, but about one magnetic run in fifty ended in another state."}, "notes": ["The moments are spins alone, and a site's is that within a sphere whose radius is about 0.4 of its atom's shortest bond.", "The values with spin–orbit coupling rest on a further run, with no atom moved and the spins started along c. All the others leave it out.", "In our tests on five chlorides and bromides, the gap in r²SCAN with a U was up to 1.5 eV too narrow. We have tested no fluoride, whose gap may be several eV too narrow.", "Where Cu is beyond divalent, the gap and the moments can be false: r²SCAN with a U gave both to LaCuO₃, whose films are paramagnetic metals (Wang et al., arXiv:2504.07369, 2025)."], "caution": "Some of these results are doubtful; see the notes after them.", "values": {"magnetic_order": "antiferromagnetic", "kind_of_order_is_decided_in_this_method": false, "net_moment_μB_per_formula_unit": 0.0, "site_moments_μB": {"Cu": [0.79, -0.79], "F": [0.05, -0.05]}, "with_spin_orbit": {"sizes_of_spin_moments_μB": {"Cu": 0.79}}, "without_it_on_the_same_k_points": {"sizes_of_spin_moments_μB": {"Cu": 0.79}}, "list_of_orders": [{"order": "the ground state's order (spins opposed in none of the Cu–Cu pairs at 4.12 Å and all at 5.09 Å)", "energy_meV_per_magnetic_atom": -0.4}, {"order": "spins opposed in all of the Cu–Cu pairs at 4.12 Å and none at 5.09 Å", "energy_meV_per_magnetic_atom": -0.2}, {"order": "spins opposed in half of the Cu–Cu pairs at 4.12 Å and half at 5.09 Å", "energy_meV_per_magnetic_atom": -0.1}, {"order": "spins opposed in half of the Cu–Cu pairs at 4.12 Å and all at 5.09 Å", "energy_meV_per_magnetic_atom": -0.1}, {"order": "parallel spins", "energy_meV_per_magnetic_atom": 0}]}, "structure": {"cell": {"a": 5.821, "c": 10.18}, "sites": [["Tl", "2a", 0, 0, 0], ["Y", "2b", 0, 0, 0.5], ["Cu", "4d", 0, 0.5, 0.25], ["F", "16k", 0.1291, 0.2999, 0.6236]], "relaxed_in": "r²SCAN+U (U = 3 eV on Cu)", "starting_structure": "a calculated one, made by putting other elements into a structure from the Materials Project or the Crystallography Open Database and relaxing it with the learned potential PET-OMat"}, "ground_state": {"method": "r²SCAN+U", "program": "dft", "energy_above_hull_meV_per_atom": 38}, "notes_on_the_results": {"notes": ["By their coarse meshes of k-points, the list's energies can be several meV off.", "The lowest orders that were compared lie within 1 meV per magnetic atom of each other, so in this method the crystal would order only below about 10 K, if at all, unless other pairs of spins couple more strongly.", "The magnetic order is undecided, since the lowest states are too close to rank with confidence. One of them has a net moment of 2.0 μB per formula unit, and the values are for another. Spins are parallel out to 4.12 Å, and opposed in all of the Cu–Cu pairs at 5.09 Å and in none at 5.82 Å. The spins form alternating (001) layers, 5.1 Å apart.", "This is the lowest state found from eight collinear starts. The list's distances and energies, per Cu, are from rougher runs with fewer k-points, on the structure relaxed from parallel spins. With the full k-points, and relaxed only where that promised a gain, this state lies 0.4 meV per Cu below parallel spins. Relaxing this order promised next to no gain, so its structure is the one to which the parallel start relaxed. The gap depends on the order: in r²SCAN+U and on the same k-points, another state, with a net moment of 2.0 μB per formula unit, has a gap that is 0.14 eV narrower. The list leaves out further states, from −0.1 up.", "The electrons with a U may settle in several states, and this is the lowest that a search found in this cell."]}}